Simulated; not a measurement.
{"formula": "BaZnB2O5", "space_group": "C2", "property": "infrared spectrum", "method": {"name": "r²SCAN, from the harmonic vibrations at Γ and the Born charges", "program": "dft", "known_error": "In our tests of r²SCAN on 200 measured infrared and Raman lines of 41 crystals, half of the frequencies were within 1.6% and nine in ten within 7%, soft ones worst, but no intensity was compared with a measurement."}, "notes": ["By symmetry, the optical modes are 11A + 13B, seen in both Raman and infrared spectra.", "Only a few kinds of bond are examined in naming a mode's motion, so it may also stretch others.", "The lines are at their harmonic, transverse frequencies. Stability away from Γ wasn't calculated. Intensities are areas, averaged over directions and for a mole of the formula as it's written. A relative one has the largest as 100. Brackets give the direction of the field that is absorbed. Only the main shares of the kinetic energy are given.", "The remaining notes are on the crystal's structure and ground state.", "The gap in r²SCAN is typically 20 to 30% too narrow, by our tests."], "caution": "Some of these results are doubtful; see the notes after them.", "structure": {"cell": {"a": 6.281, "b": 9.171, "c": 4.164, "beta": 99}, "sites": [["Ba", "2a", 0, 0, 0], ["Zn", "2b", 0, 0.4027, 0.5], ["B", "4c", 0.1725, 0.6915, 0.3748], ["O", "2b", 0, 0.7593, 0.5], ["O", "4c", 0.1999, 0.2776, 0.7821], ["O", "4c", 0.2122, 0.5465, 0.4103]], "relaxed_in": "r²SCAN", "starting_structure": "a calculated one, made by putting other elements into a structure from the Materials Project or the Crystallography Open Database and relaxing it with the learned potential PET-OMat"}, "values": {"infrared_active_lines": 24, "strongest_line_cm-1": 1349, "its_intensity_km_per_mol": 2294, "total_intensity_km_per_mol": 6344, "highest_polar_longitudinal_frequency_cm-1": 1472, "lines": [{"frequency_cm-1": 102, "symmetry": "A (∥ b)", "relative_intensity": 2, "raman_active": true, "kinetic_energy": "Ba 52%, Zn 28%, O 16%"}, {"frequency_cm-1": 103, "symmetry": "B (⊥ b)", "relative_intensity": 0, "raman_active": true, "kinetic_energy": "Zn 48%, Ba 33%, O 18%"}, {"frequency_cm-1": 129, "symmetry": "B (⊥ b)", "relative_intensity": 3, "raman_active": true, "kinetic_energy": "Ba 42%, O 32%, Zn 20%"}, {"frequency_cm-1": 150, "symmetry": "B (⊥ b)", "relative_intensity": 4, "raman_active": true, "kinetic_energy": "O 57%, Zn 23%"}, {"frequency_cm-1": 159, "symmetry": "B (⊥ b)", "relative_intensity": 4, "raman_active": true, "kinetic_energy": "O 69%, Ba 21%"}, {"frequency_cm-1": 167, "symmetry": "A (∥ b)", "relative_intensity": 0, "raman_active": true, "kinetic_energy": "O 92%", "motion": "bends B₂O₅ groups"}, {"frequency_cm-1": 198, "symmetry": "B (⊥ b)", "relative_intensity": 6, "raman_active": true, "kinetic_energy": "O 65%, Zn 27%"}, {"frequency_cm-1": 232, "symmetry": "A (∥ b)", "relative_intensity": 10, "raman_active": true, "kinetic_energy": "O 60%, Zn 30%"}, {"frequency_cm-1": 254, "symmetry": "B (⊥ b)", "relative_intensity": 2, "raman_active": true, "kinetic_energy": "O 81%"}, {"frequency_cm-1": 327, "symmetry": "A (∥ b)", "relative_intensity": 1, "raman_active": true, "kinetic_energy": "O 97%", "motion": "bends B₂O₅ groups"}, {"frequency_cm-1": 396, "symmetry": "A (∥ b)", "relative_intensity": 6, "raman_active": true, "kinetic_energy": "O 81%", "motion": "stretches Zn–O"}, {"frequency_cm-1": 425, "symmetry": "B (⊥ b)", "relative_intensity": 8, "raman_active": true, "kinetic_energy": "O 81%, Zn 17%", "motion": "stretches Zn–O"}, {"frequency_cm-1": 457, "symmetry": "B (⊥ b)", "relative_intensity": 1, "raman_active": true, "kinetic_energy": "O 73%, B 20%", "motion": "bends B₂O₅ groups"}, {"frequency_cm-1": 481, "symmetry": "A (∥ b)", "relative_intensity": 2, "raman_active": true, "kinetic_energy": "O 76%", "motion": "bends B₂O₅ groups"}, {"frequency_cm-1": 633, "symmetry": "B (⊥ b)", "relative_intensity": 10, "raman_active": true, "kinetic_energy": "O 83%, B 16%", "motion": "bends B₂O₅ groups"}, {"frequency_cm-1": 673, "symmetry": "A (∥ b)", "relative_intensity": 0, "raman_active": true, "kinetic_energy": "O 91%", "motion": "bends B₂O₅ groups"}, {"frequency_cm-1": 727, "symmetry": "B (⊥ b)", "relative_intensity": 10, "raman_active": true, "kinetic_energy": "B 75%, O 24%", "motion": "bends B₂O₅ groups"}, {"frequency_cm-1": 737, "symmetry": "A (∥ b)", "relative_intensity": 0, "raman_active": true, "kinetic_energy": "B 77%, O 23%", "motion": "bends B₂O₅ groups"}, {"frequency_cm-1": 836, "symmetry": "A (∥ b)", "relative_intensity": 1, "raman_active": true, "kinetic_energy": "O 85%, B 15%", "motion": "stretches B–O symmetrically"}, {"frequency_cm-1": 994, "symmetry": "B (⊥ b)", "relative_intensity": 0, "raman_active": true, "kinetic_energy": "O 99%", "motion": "stretches B–O"}, {"frequency_cm-1": 1147, "symmetry": "B (⊥ b)", "relative_intensity": 86, "raman_active": true, "kinetic_energy": "B 62%, O 38%", "motion": "stretches B–O"}, {"frequency_cm-1": 1277, "symmetry": "A (∥ b)", "relative_intensity": 6, "raman_active": true, "kinetic_energy": "B 71%, O 29%", "motion": "stretches B–O symmetrically"}, {"frequency_cm-1": 1329, "symmetry": "B (⊥ b)", "relative_intensity": 13, "raman_active": true, "kinetic_energy": "B 73%, O 27%", "motion": "stretches B–O antisymmetrically"}, {"frequency_cm-1": 1349, "symmetry": "A (∥ b)", "relative_intensity": 100, "raman_active": true, "kinetic_energy": "B 76%, O 24%", "motion": "stretches B–O antisymmetrically"}]}, "ground_state": {"method": "r²SCAN", "program": "dft", "energy_above_hull_meV_per_atom": 9, "magnetic_order": "none"}, "notes_on_the_results": {"notes": ["The second strongest line, at 1147 cm⁻¹, is 86% as strong as the strongest, so a small error could make them change places.", "The Born charges, as means over directions and each element's atoms, are 2.65 for Ba, 2.02 for Zn, 2.03 for B and −1.75 for O. A line's dipole needn't follow from the mean Born charges, since their principal values run from 1.36 to 2.38 for Zn, from 0.50 to 2.88 for B and from −2.85 to −0.70 for O."]}, "run_times": {"this_property": ["r²SCAN DFPT Γ-point phonons, permittivity and Born charges with their ground state (9 atoms, 80 k-points, further k-points of its own for the field's response): 14 s on 16 vCPUs (AMD EPYC)."]}}